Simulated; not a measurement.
{"formula": "TiAg", "space_group": "P4/nmm", "property": "lattice thermal conductivity", "of": {"temperature_K": 600}, "method": {"name": "the phonons' Boltzmann equation with three-phonon, four-phonon and isotope scattering but none by electrons, and wave-like tunnelling between branches, on forces from r²SCAN", "program": "The DFT code, phono3py 4.13 and FourPhonon 1.3, with our own scripts for the force constants", "known_error": "In our test on six metals, against the lattice's part in published calculations that have the electrons' scattering, three came within 15% and three were about 2 to 4 times too high, and four carbides and nitrides that we checked for their high values were 4 to 9 times too high."}, "notes": ["The conductivity is a mean over directions, for the perfect lattice as it is at 0 K, whether or not that survives to this temperature.", "The force constants were fitted to the forces in 96 randomly displaced supercells, without the long-range forces of Born charges, which need a gap.", "In r²SCAN the crystal has no gap, or one of under 0.1 eV. Heat that electrons carry, which is most of a good metal's, is left out, and so is their scattering of phonons. In our test, InAs, InSb and black phosphorus, whose calculated gaps are under 0.1 eV, came within 13% of their measured conductivities. Cu, TiC and θ-TaN came within 15% of the lattice's part in published calculations that have that scattering, but W was 4 times as high. Al was about 2 to 3.5 times as high as published even without it.", "The strongest bonds set the cubic forces' share, which says little of a loosely held atom.", "The carriers' medians are weighted by the heat that each mode carries, and that of the free path needn't be the product of the other two. These medians follow whichever modes still carry the heat, so more scattering can raise them.", "The carriers' speed along a direction is only its part that way, and the figures that name no direction are of the mean.", "Branches are counted from the lowest at each wavevector.", "The phonons' mesh has 3,703 wavevectors, and a listed mode's share of the heat is that of all its equivalent wavevectors together. The modes nearest Γ also stand for the longer waves that the mesh misses, so their shares, and those of the lowest frequencies, depend on the mesh. The four-phonon rates are sampled at random, so the lifetime and share of a mode that is scattered mostly that way can be far off.", "Tunnelling between branches is in the conductivity, and is left out of the shares of the heat and of the medians. Tunnelling isn't calculated again for any figure in grains, with one isotope or without four-phonon scattering.", "The grains' walls are taken to scatter every phonon.", "The heat capacity and the diffusivity too are the vibrations' alone.", "The supercells' electrons are smeared by 0.2 eV, which weakens any anomaly that comes from the Fermi surface.", "Wavevectors q are in the reciprocal axes of the conventional cell."], "values": {"conductivity_W_per_m_K": 3.9, "conductivity_by_axis_W_per_m_K": {"a": 5.1, "b": 5.1, "c": 1.4}, "isotopically_pure_conductivity_W_per_m_K": 3.9, "conductivity_in_100_nm_grains_W_per_m_K": 3.5, "lattice_thermal_diffusivity_mm2_per_s": 1.6, "isochoric_heat_capacity_MJ_per_m3_K": 2.38, "heat_carriers": {"median_free_path_nm": 4.0, "median_speed_km_per_s": 2.4, "median_lifetime_ps": 1.7, "percent_of_heat_capacity_that_carries_half_the_heat": 11}, "heat_carriers_along_the_best_direction": {"median_speed_km_per_s": 1.9, "median_lifetime_ps": 1.6, "percent_of_heat_capacity_that_carries_half_the_heat": 7.2}, "heat_carriers_along_the_worst_direction": {"median_speed_km_per_s": 1.9, "median_lifetime_ps": 4.9, "percent_of_heat_capacity_that_carries_half_the_heat": 0.42}, "frequency_below_which_heat_is_carried_cm-1": {"50%": 127, "90%": 235}, "percent_of_heat_by_frequency_cm-1": {"0 to 50": 19, "50 to 100": 23, "100 to 150": 13, "150 to 200": 20, "200 to 250": 18, "250 to 300": 6}, "percent_of_heat_by_branch": {"1": 14, "2": 11, "3": 15, "4": 5, "5": 5, "6": 2, "7 to 12": 48}, "modes_that_carry_the_most_heat": [{"branch": 3, "at": "q = (1/23, 0, 0)", "equivalent_wavevectors": 4, "frequency_cm-1": 25, "speed_km_per_s": 4.9, "lifetime_ps": 21, "percent_of_heat": 1.6}, {"branch": 3, "at": "q = (1/23, 1/23, 0)", "equivalent_wavevectors": 4, "frequency_cm-1": 30, "speed_km_per_s": 4.1, "lifetime_ps": 26, "percent_of_heat": 1.2}, {"branch": 3, "at": "q = (1/23, 0, 1/7)", "equivalent_wavevectors": 8, "frequency_cm-1": 39, "speed_km_per_s": 4.8, "lifetime_ps": 8.4, "percent_of_heat": 1.2}, {"branch": 3, "at": "q = (0, 0, 1/7)", "equivalent_wavevectors": 2, "frequency_cm-1": 26, "speed_km_per_s": 4.4, "lifetime_ps": 31, "percent_of_heat": 1.2}, {"branch": 1, "at": "q = (1/23, 0, 1/7)", "equivalent_wavevectors": 8, "frequency_cm-1": 17, "speed_km_per_s": 2.2, "lifetime_ps": 37, "percent_of_heat": 1.1}, {"branch": 3, "at": "q = (2/23, 1/23, 1/7)", "equivalent_wavevectors": 16, "frequency_cm-1": 58, "speed_km_per_s": 3.9, "lifetime_ps": 5.1, "percent_of_heat": 0.7}, {"branch": 3, "at": "q = (1/23, 1/23, 1/7)", "equivalent_wavevectors": 8, "frequency_cm-1": 44, "speed_km_per_s": 4.5, "lifetime_ps": 6.0, "percent_of_heat": 0.7}, {"branch": 1, "at": "q = (2/23, 1/23, 0)", "equivalent_wavevectors": 8, "frequency_cm-1": 29, "speed_km_per_s": 3.6, "lifetime_ps": 9.8, "percent_of_heat": 0.6}], "heat_capacity_weighted_anharmonic_linewidth_percent_of_frequency": 2.9, "cubic_forces_at_classical_thermal_displacements_percent_of_harmonic": 22, "four_phonon_percent_of_heat_carrying_phonons_scattering": 18, "tunnelling_percent_of_conductivity": 3}, "structure": {"origin_choice": 2, "cell": {"a": 2.898, "c": 8.16}, "sites": [["Ti", "2c", 0.25, 0.25, 0.1158], ["Ag", "2c", 0.25, 0.25, 0.6274]], "relaxed_in": "r²SCAN", "starting_structure": "a calculated one from the Materials Project"}, "ground_state": {"method": "r²SCAN", "program": "dft", "energy_above_hull_meV_per_atom": 0, "magnetic_order": "none"}, "notes_on_the_results": {"notes": ["The conductivity would be 44% higher without four-phonon scattering, and 5% lower in the relaxation-time approximation. The rise without four-phonon scattering is more than those collisions' share suggests, partly since it rests on modes with little other scattering, which are sampled coarsely.", "Our own correction for the longest sound waves, which phono3py's mesh samples poorly, gives 4% of the conductivity.", "A separate calculation of its harmonic spectrum, by frozen waves, found no imaginary mode at its own wavevectors."]}, "run_times": {"this_property": ["Drawing of randomly displaced supercells: 1 s on 4 vCPUs (Intel Xeon).", "r²SCAN single point, 92 runs: from 11 s (20 atoms, 48 k-points) to 2.1 min (32 atoms, 45 k-points) on 16 vCPUs, summing to 54 min.", "r²SCAN single point, 8 runs (16 atoms, 60 k-points): 37 to 46 s each on 4 vCPUs (AMD EPYC), summing to 5.8 min.", "phono3py and FourPhonon, phonon Boltzmann transport with three-phonon scattering and randomly sampled four-phonon processes, after a fit of force constants to given forces (4 atoms, 3,703 three-phonon q-points): 2.1 min on 16 vCPUs (Intel Xeon).", "Together these used 15 vCPU-hours."]}}